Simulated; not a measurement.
{"formula": "C12H17NO4", "space_group": "P-1", "property": "Bader charges", "method": {"name": "r²SCAN+rVV10, with Bader's analysis of the density", "program": "our DFT code", "known_error": "In our tests on over 100 crystals, our DFT code's and VASP's mean charges of an element differed by 0.01 e in the median, and by about 0.3 e at most, in perchlorates, where our DFT code's match a calculation with all the electrons."}, "notes": ["Sites are numbered by element in the order of the structure's list, and are given only where an element's atoms differ by 0.05 e or more.", "A Bader charge is not an oxidation state: in a salt it's usually smaller, and in an alloy it also counts how the atoms share the space.", "Our own script averages the atoms' charges, and gives any maximum of the density on a bond between two like atoms of a non-metal or metalloid to those atoms.", "The remaining notes are on the crystal's structure and ground state.", "In a crystal of molecules, the gap in r²SCAN+rVV10 was typically 35 to 45% narrower than by G₀W₀ in our tests."], "values": {"mean_charges_e": {"C": 0.27, "H": 0.17, "O": -1.21, "N": -1.29}, "charges_of_unlike_sites_e": {"C1": 0.53, "C2": -0.05, "C3": 0.01, "C4": 0.61, "C5": -0.05, "C6": -0.01, "C7": 0.38, "C8": -0.02, "C9": -0.05, "C10": 0.77, "C11": 0.53, "C12": 0.54, "H1": 0.01, "H2": 0.16, "H3": 0.05, "H4": 0.04, "H5": 0.05, "H6": 0.07, "H7": 0.03, "H8": 0.62, "H9": 0.04, "H10": 0.0, "H11": 0.51, "H12": 0.01, "H13": 0.05, "H14": 0.01, "H15": 0.63, "H16": 0.65, "H17": 0.04, "O1": -1.17, "O2": -1.2, "O3": -1.26, "O4": -1.22}, "mean_basin_volumes_Å3": {"C": 9.3, "H": 5.6, "O": 15.6, "N": 11.8}}, "structure": {"cell": {"a": 6.52, "b": 8.429, "c": 10.984, "alpha": 85.9, "beta": 77.54, "gamma": 77.86}, "sites": [["C", "2i", -0.0131, 0.2284, 0.3764], ["C", "2i", 0.0765, 0.8037, 0.1633], ["C", "2i", 0.0901, 0.7758, 0.0394], ["C", "2i", 0.0861, 0.2087, 0.6171], ["C", "2i", 0.0742, 0.2905, 0.9898], ["C", "2i", 0.0961, 0.2292, 0.7426], ["C", "2i", 0.2117, 0.2377, 0.3901], ["C", "2i", 0.2691, 0.8149, 0.9385], ["C", "2i", 0.2465, 0.3225, 0.9011], ["C", "2i", 0.2668, 0.2904, 0.774], ["C", "2i", 0.2769, 0.3887, 0.3207], ["C", "2i", 0.3716, 0.0844, 0.3399], ["H", "2i", -0.0112, 0.23, 0.276], ["H", "2i", 0.0456, 0.8413, 0.3998], ["H", "2i", 0.0533, 0.8865, 0.5839], ["H", "2i", 0.063, 0.3193, 0.0861], ["H", "2i", 0.2027, 0.8495, 0.1916], ["H", "2i", 0.1587, 0.4952, 0.3578], ["H", "2i", 0.2114, 0.9203, 0.8819], ["H", "2i", 0.2998, 0.6403, 0.5835], ["H", "2i", 0.3375, 0.7144, 0.8749], ["H", "2i", 0.275, 0.3792, 0.2216], ["H", "2i", 0.3385, 0.3024, 0.5398], ["H", "2i", 0.3965, 0.844, 0.9778], ["H", "2i", 0.3701, 0.3739, 0.9266], ["H", "2i", 0.3687, 0.0767, 0.2406], ["H", "2i", 0.4093, 0.8499, 0.3747], ["H", "2i", 0.4979, 0.486, 0.6798], ["H", "2i", 0.4666, 0.9042, 0.6535], ["O", "2i", 0.1614, 0.6383, 0.5644], ["O", "2i", 0.3109, 0.9492, 0.4102], ["O", "2i", 0.4313, 0.3148, 0.6895], ["O", "2i", 0.4834, 0.3992, 0.3357], ["N", "2i", 0.2198, 0.2515, 0.5209]], "relaxed_in": "r²SCAN+rVV10", "starting_structure": "a measured one from the Crystallography Open Database"}, "ground_state": {"method": "r²SCAN+rVV10", "program": "our DFT code", "energy_above_hull_meV_per_atom": 175, "magnetic_order": "none"}, "notes_on_the_results": {"notes": ["The basins leave out 2% of the cell, where the density is under 0.001 electrons per bohr³.", "The remaining notes are on the crystal's structure and ground state.", "Its volume ends 6% smaller than in the measured structure from which it began. The calculation leaves out thermal and zero-point expansion."]}, "run_times": {"this_property": ["Our DFT code, r²SCAN+rVV10 single point with Bader charges (68 atoms, 72 k-points): 52 s on 16 vCPUs (Intel Xeon)."]}}